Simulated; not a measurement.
{"formula": "Pb(SeH)I", "space_group": "P6_3mc", "property": "spin–orbit splittings at the band edges", "method": {"name": "r²SCAN with spin–orbit coupling", "program": "dft", "known_error": "In our tests on 11 semiconductors with no atom heavier than tellurium, r²SCAN's split-off energies were typically 5% under the measured ones (in Carrier and Wei, arXiv:cond-mat/0403409), while its gaps are usually too narrow, and its spin splittings have had only one test against measurement (Sakano et al., arXiv:1205.3005)."}, "notes": ["The bands, and so the gap, were made self-consistent with spin–orbit coupling, with no atom moved.", "The ground state's gap with the coupling is from another run, whose band edges were sought in another way.", "Coordinates of k are in the reciprocal axes of the conventional cell.", "The remaining notes are on the crystal's structure and ground state.", "Without spin–orbit coupling, the gap in r²SCAN+rVV10 of a compound of Pb, Bi or Po can be far wider than the real one, as it is in PbTe and Bi₂Te₃.", "With spin–orbit coupling a gap in r²SCAN+rVV10 is usually too narrow, so it needn't be nearer the real one than the gap without."], "values": {"r²SCAN_gap_without_the_coupling_eV": 2.03, "r²SCAN_gap_with_the_coupling_eV": 1.41, "valence_top_at": "K", "conduction_bottom_at": "near k = (0.02, 0, 0)", "valence_spin_splitting_meV": 120, "conduction_spin_splitting_meV": 51, "conduction_spin_splitting_coefficient_α_eV_Å": 0.81}, "structure": {"cell": {"a": 4.719, "c": 12.78}, "sites": [["Pb", "2b", "1/3", "2/3", 0], ["H", "2a", 0, 0, 0.2139], ["Se", "2a", 0, 0, 0.0991], ["I", "2b", "1/3", "2/3", 0.3487]], "relaxed_in": "r²SCAN+rVV10", "starting_structure": "a calculated one, made by putting other elements into a structure from the Materials Project or the Crystallography Open Database and relaxing it with the learned potential PET-OMat"}, "ground_state": {"method": "r²SCAN+rVV10", "program": "dft", "energy_above_hull_meV_per_atom": 53, "magnetic_order": "none"}, "notes_on_the_results": {"notes": ["Without the coupling, neither edge is a threefold level that lies clear of the other bands, so no split-off energy is given.", "Spins at the valence edge: the band's two branches lie 125 meV apart. The edge is a valley away from the k-points at which time reversal makes them meet, so it has no linear coefficient.", "Spins at the conduction edge: the band's two branches lie 51 meV apart. The edge lies 0.032 Å⁻¹ from Γ, where time reversal makes them meet, and 13 meV lower than the band there. Near Γ they part by 2αk, with a linear coefficient α of 0.81 eV Å across [0 0 1] and next to nothing along it. The spins circle round the point at right angles to k, in Rashba's pattern. Their component along any one axis makes up at most 50% of their squared length, with each direction of k weighted by its splitting squared. Rashba's pattern makes up 100% of the spins' squared length, with the same weights."]}, "run_times": {"this_property": ["r²SCAN single point, 2 runs (8 atoms): 8 s (50 k-points) and 18 s (192 k-points) on 4 vCPUs (Intel Xeon).", "r²SCAN single point with band energies, 3 runs (8 atoms, 50 k-points): from 11 s (bands at 10 k-points) to 19 s (bands at 46 k-points) on 4 vCPUs (Intel Xeon), summing to 47 s.", "r²SCAN+SOC single point with band energies (8 atoms, 50 k-points, with a search for the band edges over many further k-points): 25 s on 16 vCPUs (Intel Xeon).", "Together these used 12 vCPU-minutes."]}}